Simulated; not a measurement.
{"formula": "La3RhGa3Ge2", "space_group": "P-62m", "property": "optical response and colour of a metal", "method": {"name": "r²SCAN", "program": "dft", "known_error": "In our tests on 21 metals, its reflectance near 633 nm missed the measured one by 4 percentage points in the median, but by 19 to 28 in copper, TiN and AuAl₂, and in an earlier test by 38 in VN."}, "notes": ["The spectrum is that of independent particles, without local fields or spin–orbit coupling. The free electrons' damping isn't calculated, but taken as 0.1 eV. The transitions between bands are smeared by 0.1 eV, and their lifetimes, which would smooth peaks and dips, are left out.", "A reflectance is a flat surface's at normal incidence, and the colour is that of its mirror reflection in daylight. They and ε are means over polarisations. The film is free-standing and has that mean ε, and the sunlight is AM1.5G. The sphere is far smaller than the wavelength, and a value for a range is a mean over photon energy. The dip is the lowest clear local minimum from 390 to 750 nm, and its place is only rough.", "r²SCAN misplaces the f levels of La, so the transitions from or to them are unreliable.", "The lowest plasmon is taken as the first energy at which ε₁ rises through zero with an ε₂ under 2, or under 5 if that zero is sharp. The strongest peak of energy loss can lie far higher. Over 8 eV ε₁ often grazes zero, so the plasmon can be many eV wide, and another zero could have counted. Its energy hasn't been tested against measurement."], "values": {"unscreened_plasma_energy_of_free_electrons_eV": 2.67, "least_unscreened_plasma_energy_over_polarisations_eV": 2.26, "polarisation_of_plasmon_and_onset": "along c", "lowest_plasmon_eV": 13.83, "interband_onset_eV": null, "reflectance_percent": {"450 nm": 52, "550 nm": 53, "633 nm": 53, "650 nm": 52}, "permittivity_at_633_nm": {"ε1": 11, "ε2": 29}, "dip_in_reflectance": {"wavelength_nm": 480, "reflectance_percent": 51}, "interband_ε2": {"0.5 eV": 13, "0.75 eV": 19, "1 eV": 20, "1.25 eV": 25, "1.5 eV": 28, "2 eV": 30, "3 eV": 20, "5 eV": 7.0}, "colour_CIELAB": {"L*": 78, "a*": 2, "b*": 1, "C*": 2}, "sunlight_absorbed_by_an_opaque_piece_percent": 47, "daylight_through_a_10_nm_film_percent": 18, "width_of_hyperbolic_range_eV": 0.0, "absorption_of_a_small_sphere_in_water_um2_per_um3": {"400 to 700 nm": 11, "700 to 1350 nm": 3.6}, "mean_interband_ε2_from_800_to_2500_nm": 21}, "structure": {"cell": {"a": 7.305, "c": 4.381}, "sites": [["La", "3f", 0.4046, 0, 0], ["Rh", "1a", 0, 0, 0], ["Ga", "3g", 0.7801, 0, 0.5], ["Ge", "2d", "1/3", "2/3", 0.5]], "relaxed_in": "r²SCAN", "starting_structure": "a calculated one from the Alexandria database"}, "ground_state": {"method": "r²SCAN", "program": "dft", "energy_above_hull_meV_per_atom": 59, "magnetic_order": "none"}, "notes_on_the_results": {"notes": ["The free electrons' plasma energy is 2.67 eV (2.3 across c and 3.3 along c). The plasmon is given for light polarised along c, where the crystal conducts best. That polarisation's ε₁ first rises through zero at 0.61 eV, but with an ε₂ of 20 that is too damped to count as a plasmon. The lowest zero that is sharp, or has little loss, is the plasmon at 13.83 eV.", "Up to 8 eV, the mean ε₂ of the transitions between bands has a local peak of 30 at 2.0 eV. For light polarised along c, the ε₂ of the transitions between bands is already over 1 at 0.3 eV, the lowest energy that is looked at, so no onset is given. A clear window, in which it stays under 1 just above the plasmon, is looked for only where the plasmon lies under 5 eV.", "At 633 nm, by axis, ε is 13 + 36i across c and 7.3 + 14i along c. Depending on the polarisation, it reflects 59% across c and 42% along c, a contrast of 17 points.", "The absorption of a small sphere of it in water has no strong, clear peak between 0.5 and 5 eV, but rises to 66 μm² per μm³ by 5 eV. The sphere's plasmon needs ε₁ near −3.5 and a small ε₂.", "From 2.85 eV to 3.41 eV, ε₁ is negative for one polarisation and positive for another, and that is the widest of several such stretches. But to count as hyperbolic it has to be larger in size than ε₂ in both, and no such range is 0.05 eV wide. Within that stretch it comes nearest at 3.04 eV, where ε is −5.2 + 20i across c and 2.8 + 16i along c."]}, "run_times": {"this_property": ["r²SCAN single point with independent-particle optics (9 atoms, 360 k-points, 159 bands, k·p interpolation between the k-points): 2.1 min on 4 vCPUs (AMD EPYC)."]}}